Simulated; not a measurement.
{"material": "amorphous SiO₂/largely crystalline HfO₂ with an oxide layer of 75% Tb and 25% Sc", "family": "dipole layers between amorphous silica and largely crystalline hafnia", "design": {"dopant": "Sc", "codopant": "Tb", "share": 75}, "added_cations_1e14_per_cm2": {"Sc": 1.81, "Tb": 5.44}, "method": "Learned potentials made this structure. NEP89 quenched the two films, and PET-MAD relaxed them, and then, with every mass set to 25 u, melted the middle of the stack at 5000 K, held it at 3200 K for 4.5 ps, cooled it to 1400 K in 9 ps and then to 100 K, and relaxed it. r²SCAN in our DFT code at 500 eV (PAW, Γ point, dipole correction) then relaxed it for up to 12 steps, towards 0.12 eV/Å. Atoms tagged 0 stayed where the potentials put them, and those tagged 2 moved as one body. The undoped stacks' and crystalline oxides' values were calculated beforehand in our DFT code, with the same PAW files. A threshold shift is the vacuum step of a blank, which is the same stack with a layer of HfO₂, less this stack's. The learned potential is poor for open 4f shells, so it melted Y in place of Tb, and only the DFT relaxation tells the two apart. There Tb is trivalent, with its 4f electrons held in the core, so their levels are left out of the gap.", "check_against_measurements": "This method missed its check: for six elements, differences between mean shifts were 0.32 V off, where 0.25 was allowed and predicting no change gives 0.44. That supports a large change's direction, and not its size. The other quantities are unchecked. Measured with Sc alone, in other stacks: −0.05 V for a whole film of its oxide, with fixed charge taken out (Adachi et al., ECS Transactions 11(4), 157, 2007). No measured shift was compared for Tb.", "limits": "There is no silicon channel, gate metal or fixed charge, and the layer was put at the interface by hand. The potentials have no explicit long-range electrostatics. PET-MAD's energies favour large dipoles more than r²SCAN's do, so it probably exaggerates differences between layers. The slab's free faces can set its gap. The melt's height is fixed by an assumed volume for each oxide, which the added thickness mostly repeats.", "note": "This is one small glass. Its step scatters from glass to glass by 0.6 to 1.2 V, depending on the layer, so only the mean of many is a prediction. A state's shares are as our DFT code divides it among the atoms, and another division would give other shares.", "caution": "Some of these results are doubtful; see the notes after them.", "zero_of_the_shifts": "The blank only adds HfO₂ to HfO₂, which should shift nothing, yet its vacuum step lies 0.26 ± 0.05 V from that of the stack with no layer, for an unknown cause. So the zero of these shifts is unsure by about that much, and those from the blank were mostly more negative than the measured ones. This layer's mean shift is negative from the blank and positive from the stack with no layer, so the calculation doesn't show which way it moves a threshold.", "threshold_shift_of_all_cells_V": {"mean": -0.254, "standard_error": 0.078, "cells": 127, "mean_from_the_stack_with_no_layer": 0.014}, "r2SCAN": {"vacuum_step_hafnia_less_silica_eV": -1.309, "slab_gap_eV": 3.928, "highest_filled_state_shares": {"O": 0.94, "Si": 0.0, "Hf": 0.02, "Tb": 0.02, "Sc": 0.02}, "lowest_empty_state_shares": {"O": 0.39, "Si": 0.0, "Hf": 0.61, "Tb": 0.0, "Sc": 0.0}, "threshold_shift_V": 0.358, "largest_force_left_eV_per_angstrom": 0.11, "dopants": {"Sc": {"effective_coordination_number": 4.75, "oxygen_bond_angstrom": 2.035, "share_of_its_oxygens_on_Si": 0.3, "share_of_its_oxygens_on_Hf": 0.6}, "Tb": {"effective_coordination_number": 5.97, "oxygen_bond_angstrom": 2.294, "share_of_its_oxygens_on_Si": 0.41, "share_of_its_oxygens_on_Hf": 0.62}}, "Si_O_Si_bridges": 42, "oxygens_on_one_Si": 12, "O_O_bonds": 0}, "structure_from_the_learned_potentials": {"cell_angstrom": [10.5, 10.5, 29.0], "elements": "O O O O Si O O Si O O O Si O O Si O O Si O O O O O O O O O O Si O Si O Si O O Si O Si O O O O Si O Si O O Si O O Si Si Si O O Si O O O O O Si Si O Si Si O Si Si Si O O O O O O O O O O Hf Hf Hf Hf Hf O Hf O O Hf Hf O O O O O O O O Hf O O O Hf Hf O Hf O O Hf Hf O Hf O O Hf O O O O O O Hf O O Hf Hf Hf O O Hf Hf Hf O Hf O O O O O O O O O O O Tb Tb Tb O O O O O Sc Tb Tb Sc O O O O Tb O", "tags": "01000010101100001000110010110110011101110110101010101000111111100011011021212121222121112212122222112212122111122221211112211211211122221111122111111111111111111111", "positions_angstrom": [[1.927, 1.31, 7.596], [6.628, 6.753, 12.127], [3.949, 4.829, 5.825], [0.362, 1.265, 5.475], [1.901, 1.433, 5.963], [4.692, 8.739, 5.341], [5.951, 5.741, 16.204], [2.369, 4.428, 5.955], [3.675, 1.421, 14.387], [0.579, 6.617, 7.399], [0.881, 5.699, 11.93], [7.405, 6.138, 10.851], [9.398, 4.539, 7.176], [5.057, 4.369, 8.026], [8.849, 8.543, 6.021], [2.846, 0.21, 5.449], [0.526, 9.255, 11.665], [0.757, 1.27, 8.713], [10.086, 7.746, 5.3], [2.122, 8.178, 5.82], [9.775, 0.952, 11.749], [8.757, 5.47, 11.397], [7.41, 8.107, 5.388], [7.438, 3.297, 8.401], [5.423, 2.595, 9.976], [5.612, 6.641, 6.635], [4.928, 7.918, 9.489], [2.584, 8.431, 10.301], [5.364, 5.053, 6.595], [10.099, 3.417, 11.75], [3.313, 2.105, 12.935], [6.166, 9.104, 7.459], [8.04, 3.655, 6.924], [1.741, 1.895, 12.471], [0.036, 4.937, 9.498], [9.001, 8.215, 9.209], [9.86, 1.13, 7.908], [5.537, 7.526, 13.066], [4.201, 1.167, 11.862], [0.892, 2.273, 9.945], [2.357, 2.89, 5.402], [8.812, 9.579, 10.108], [9.258, 4.037, 15.004], [6.804, 4.389, 6.114], [0.483, 2.064, 11.501], [1.598, 4.3, 7.411], [4.591, 8.474, 12.095], [5.981, 8.136, 6.151], [6.696, 0.897, 11.622], [1.528, 5.65, 5.2], [5.401, 1.143, 10.69], [9.491, 1.085, 6.321], [6.084, 3.814, 9.161], [8.904, 10.156, 5.869], [3.611, 9.394, 7.647], [0.962, 7.053, 5.882], [9.793, 2.658, 19.308], [0.043, 7.821, 9.582], [7.857, 7.179, 9.708], [1.012, 10.294, 9.355], [6.48, 4.961, 10.23], [9.48, 9.775, 11.616], [3.93, 7.687, 10.763], [8.875, 8.168, 7.595], [4.966, 9.235, 8.538], [0.256, 5.11, 7.914], [3.703, 6.208, 11.24], [10.263, 4.983, 11.106], [3.306, 9.262, 6.047], [1.087, 8.921, 10.188], [5.138, 0.024, 9.539], [8.444, 2.309, 6.101], [2.519, 6.64, 23.738], [0.826, 0.044, 18.111], [2.515, 1.39, 23.741], [2.568, 0.146, 20.152], [6.017, 9.08, 23.796], [7.564, 9.102, 16.557], [4.264, 1.43, 21.786], [9.729, 7.89, 19.421], [9.518, 5.268, 22.266], [4.267, 2.683, 23.37], [0.768, 7.932, 23.368], [4.393, 2.208, 16.395], [7.766, 7.933, 23.368], [7.867, 0.385, 14.413], [3.982, 1.702, 19.619], [7.373, 3.44, 19.048], [7.766, 1.432, 21.785], [0.767, 2.682, 23.369], [0.763, 1.358, 19.659], [2.518, 9.08, 23.8], [2.395, 8.047, 20.005], [0.769, 4.154, 21.98], [0.763, 1.431, 21.784], [2.517, 3.831, 23.798], [9.516, 6.637, 23.738], [7.764, 6.682, 21.783], [3.708, 3.653, 12.892], [0.602, 6.678, 16.13], [6.015, 6.639, 23.738], [9.517, 3.828, 23.791], [1.439, 7.795, 17.709], [2.519, 0.018, 22.271], [0.854, 6.682, 19.552], [6.017, 1.39, 23.741], [6.017, 5.269, 22.267], [3.774, 0.599, 17.841], [5.755, 0.725, 16.007], [9.237, 4.355, 18.43], [2.514, 9.371, 18.488], [7.767, 9.405, 21.98], [6.017, 0.019, 22.27], [9.518, 9.077, 23.791], [6.018, 3.83, 23.795], [7.873, 1.586, 19.641], [4.265, 6.68, 21.781], [10.464, 5.078, 15.035], [9.556, 5.461, 20.173], [0.337, 5.506, 17.855], [4.721, 3.0, 18.307], [4.267, 4.153, 21.981], [4.267, 7.931, 23.368], [9.426, 0.258, 20.138], [2.296, 6.62, 15.121], [7.767, 2.683, 23.369], [7.894, 6.997, 19.735], [6.03, 4.694, 17.957], [4.267, 9.403, 21.981], [2.5, 5.525, 20.166], [7.647, 1.754, 15.889], [4.048, 6.768, 19.673], [9.519, 0.018, 22.268], [0.771, 9.405, 21.982], [2.517, 5.268, 22.268], [7.766, 4.155, 21.979], [5.963, 5.859, 19.998], [7.83, 5.831, 18.116], [5.995, 0.71, 19.866], [2.256, 2.634, 19.538], [8.786, 3.667, 16.553], [9.517, 1.386, 23.741], [0.766, 6.679, 21.784], [7.261, 8.708, 19.16], [8.664, 9.068, 12.739], [4.713, 6.381, 13.884], [5.878, 4.443, 14.398], [8.157, 2.309, 12.752], [9.312, 9.362, 17.87], [4.171, 5.626, 18.053], [6.377, 2.37, 13.932], [4.319, 8.362, 18.287], [8.046, 4.491, 14.019], [3.87, 4.044, 15.647], [8.211, 8.877, 14.708], [2.682, 5.576, 13.022], [5.662, 0.267, 13.694], [3.983, 6.017, 16.111], [6.239, 3.183, 16.379], [6.205, 8.576, 14.085], [8.038, 0.909, 17.72], [9.885, 8.176, 15.791], [5.957, 9.789, 17.812], [9.38, 2.442, 14.585]]}, "structure_after_r2SCAN": {"cell_angstrom": [10.5, 10.5, 29.0], "elements": "O O O O Si O O Si O O O Si O O Si O O Si O O O O O O O O O O Si O Si O Si O O Si O Si O O O O Si O Si O O Si O O Si Si Si O O Si O O O O O Si Si O Si Si O Si Si Si O O O O O O O O O O Hf Hf Hf Hf Hf O Hf O O Hf Hf O O O O O O O O Hf O O O Hf Hf O Hf O O Hf Hf O Hf O O Hf O O O O O O Hf O O Hf Hf Hf O O Hf Hf Hf O Hf O O O O O O O O O O O Tb Tb Tb O O O O O Sc Tb Tb Sc O O O O Tb O", "tags": "01000010101100001000110010110110011101110110101010101000111111100011011021212121222121112212122222112212122111122221211112211211211122221111122111111111111111111111", "positions_angstrom": [[1.927, 1.31, 7.596], [6.5, 6.745, 12.116], [3.949, 4.829, 5.825], [0.362, 1.265, 5.475], [1.901, 1.433, 5.963], [4.692, 8.739, 5.341], [5.76, 5.872, 16.056], [2.369, 4.428, 5.955], [3.528, 1.527, 14.286], [0.579, 6.617, 7.399], [0.766, 5.776, 11.918], [7.323, 6.19, 10.833], [9.398, 4.539, 7.176], [5.057, 4.369, 8.026], [8.849, 8.543, 6.021], [2.846, 0.21, 5.449], [0.458, 9.292, 11.655], [0.757, 1.27, 8.713], [10.086, 7.746, 5.3], [2.122, 8.178, 5.82], [9.706, 1.001, 11.699], [8.692, 5.566, 11.362], [7.41, 8.107, 5.388], [7.438, 3.297, 8.401], [5.4, 2.605, 9.947], [5.612, 6.641, 6.635], [4.884, 7.902, 9.455], [2.511, 8.43, 10.235], [5.364, 5.053, 6.595], [9.989, 3.472, 11.679], [3.217, 2.187, 12.824], [6.166, 9.104, 7.459], [8.04, 3.655, 6.924], [1.63, 2.01, 12.44], [0.002, 4.961, 9.487], [8.94, 8.245, 9.205], [9.86, 1.13, 7.908], [5.413, 7.609, 12.986], [4.077, 1.203, 11.77], [0.865, 2.302, 9.917], [2.357, 2.89, 5.402], [8.779, 9.641, 10.051], [9.104, 4.144, 14.896], [6.804, 4.389, 6.114], [0.386, 2.13, 11.451], [1.598, 4.3, 7.411], [4.505, 8.54, 11.988], [5.981, 8.136, 6.151], [6.588, 0.887, 11.603], [1.528, 5.65, 5.2], [5.322, 1.156, 10.65], [9.491, 1.085, 6.321], [6.079, 3.818, 9.151], [8.904, 10.156, 5.869], [3.611, 9.394, 7.647], [0.962, 7.053, 5.882], [9.541, 2.867, 19.146], [-0.033, 7.824, 9.603], [7.75, 7.26, 9.705], [0.99, 10.3, 9.352], [6.456, 4.968, 10.218], [9.417, 9.83, 11.574], [3.85, 7.688, 10.701], [8.875, 8.168, 7.595], [4.966, 9.235, 8.538], [0.256, 5.11, 7.914], [3.606, 6.226, 11.212], [10.178, 5.043, 11.078], [3.306, 9.262, 6.047], [1.02, 8.929, 10.184], [5.101, 0.032, 9.51], [8.444, 2.309, 6.101], [2.251, 6.905, 23.594], [0.583, 0.259, 17.974], [2.247, 1.656, 23.596], [2.316, 0.375, 20.006], [5.749, 9.345, 23.652], [7.343, 9.304, 16.43], [3.996, 1.695, 21.642], [9.475, 8.097, 19.314], [9.25, 5.534, 22.122], [3.999, 2.948, 23.226], [0.5, 8.197, 23.224], [4.184, 2.389, 16.236], [7.498, 8.198, 23.224], [7.713, 0.525, 14.301], [3.725, 1.924, 19.463], [7.136, 3.652, 18.916], [7.498, 1.698, 21.641], [0.499, 2.947, 23.225], [0.51, 1.58, 19.513], [2.25, 9.346, 23.656], [2.143, 8.281, 19.865], [0.501, 4.419, 21.836], [0.495, 1.696, 21.64], [2.25, 4.097, 23.654], [9.248, 6.902, 23.594], [7.496, 6.947, 21.639], [3.678, 3.709, 12.737], [0.408, 6.846, 16.004], [5.747, 6.904, 23.594], [9.249, 4.093, 23.647], [1.196, 7.999, 17.576], [2.252, 0.284, 22.127], [0.604, 6.91, 19.411], [5.749, 1.655, 23.596], [5.749, 5.534, 22.123], [3.532, 0.807, 17.689], [5.556, 0.893, 15.892], [9.0, 4.573, 18.287], [2.267, 9.586, 18.346], [7.499, 9.671, 21.836], [5.749, 0.284, 22.126], [9.25, 9.342, 23.647], [5.75, 4.096, 23.651], [7.623, 1.811, 19.51], [3.997, 6.945, 21.637], [10.294, 5.202, 14.947], [9.295, 5.674, 20.03], [0.103, 5.704, 17.726], [4.483, 3.205, 18.154], [3.999, 4.418, 21.837], [3.999, 8.196, 23.224], [9.179, 0.483, 20.002], [2.1, 6.794, 15.006], [7.5, 2.948, 23.225], [7.638, 7.192, 19.592], [5.8, 4.876, 17.816], [3.999, 9.669, 21.837], [2.249, 5.759, 20.013], [7.437, 1.912, 15.774], [3.798, 6.979, 19.516], [9.251, 0.284, 22.124], [0.503, 9.67, 21.838], [2.25, 5.533, 22.124], [7.499, 4.42, 21.835], [5.708, 6.069, 19.87], [7.589, 6.035, 17.966], [5.734, 0.924, 19.745], [2.003, 2.848, 19.366], [8.557, 3.821, 16.429], [9.249, 1.652, 23.597], [0.498, 6.945, 21.64], [7.02, 8.908, 19.049], [8.552, 9.127, 12.661], [4.53, 6.529, 13.818], [5.73, 4.573, 14.225], [8.028, 2.344, 12.678], [9.086, 9.57, 17.76], [3.951, 5.83, 17.902], [6.219, 2.467, 13.841], [4.063, 8.562, 18.137], [7.914, 4.552, 13.87], [3.645, 4.215, 15.453], [8.059, 9.016, 14.626], [2.556, 5.585, 13.005], [5.499, 0.342, 13.629], [3.796, 6.187, 15.956], [6.018, 3.351, 16.234], [6.084, 8.658, 13.994], [7.778, 1.092, 17.618], [9.681, 8.328, 15.694], [5.724, 10.0, 17.708], [9.255, 2.541, 14.524]]}, "notes_on_the_results": {"known_limit": "Where our DFT code holds a lanthanide's 4f shell in the core, it uses pslibrary's PAW files with an added f projector. That projector was set by agreement with VASP, so a repeat in VASP isn't wholly independent. "}, "run_times": ["melt and quench of 2 cells with the learned potential PET-MAD, 64 runs (164 atoms): 1,965 to 4,419 s each on 4 vCPUs (AMD EPYC, Intel Xeon).", "r²SCAN relaxation in our DFT code, 128 runs (164 atoms): 109 to 863 s each on 16 vCPUs (AMD EPYC, Intel Xeon).", "HSE06 single point in our DFT code, 4 runs (164 atoms): 542 to 845 s each on 16 vCPUs (AMD EPYC, Intel Xeon)."]}